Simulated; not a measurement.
{"formula": "Ti3Te5", "space_group": "P-1", "property": "surface energy and work function", "of": {"face": "(0 1 -1)", "termination": "half a plane of Ti, with 5 Te at 1.54 Å, Ti at 3.09 Å and 3 Ti at 3.20 Å beneath it as cut"}, "method": {"name": "r²SCAN+rVV10 on a slab", "program": "dft", "known_error": "In our r²SCAN tests on four faces of Fe and Ni, work functions were 0.25 to 1.0 eV too low, and Fe's mean surface energy matched measurement; other magnets' are untested."}, "notes": ["The slab was started in the crystal's magnetic order, and no other was tried at the face.", "The surface stress is rough: in our test on one face of a metal, it went from 0.8 to 1.9 N/m with the mesh and the thickness.", "The moments are sizes, for each element's outermost atoms, however deep those lie. Each is within a sphere whose radius is about 0.4 of its atom's shortest bond, so a change in that bond at the face changes the value by that alone.", "The cut leaves half of one plane on each side, and a face that ends in a whole plane can have very different values.", "The cut breaks 4.6 Ti–Te (2.75 to 2.77 Å) and 1.5 Ti–Ti (3.09 Å) bonds per nm², for the two new faces together.", "The slab is bare and stoichiometric. A learned potential (PET-OMat) chose its cut and starting positions, from which r²SCAN+rVV10 relaxed it. A reconstruction may have been missed, and no other thickness was tried.", "The values leave out spin–orbit coupling.", "The remaining notes are on the crystal's structure and ground state.", "r²SCAN+rVV10 can give a metal moments that are too large, or that the real one lacks, and can choose the wrong order."], "values": {"surface_energy_J_per_m2": 0.49, "work_function_eV": 4.28, "tensile_surface_stress_averaged_over_directions_N_per_m": 0.1, "outer_atoms_move_out_from_slab_middle_A": {"Ti": -0.41}, "moment_within_spheres_of_topmost_atoms_μB": {"Ti": 0.95}, "their_moment_within_spheres_in_the_crystal_μB": {"Ti": 0.22}}, "structure": {"cell": {"a": 6.722, "b": 7.472, "c": 9.249, "alpha": 105.54, "beta": 111.1, "gamma": 90.35}, "sites": [["Ti", "1a", 0, 0, 0], ["Ti", "1e", 0.5, 0.5, 0], ["Ti", "2i", 0.0977, 0.7165, 0.1999], ["Ti", "2i", 0.313, 0.1034, 0.6017], ["Te", "2i", 0.0202, 0.9328, 0.6959], ["Te", "2i", 0.1805, 0.4496, 0.6987], ["Te", "2i", 0.2218, 0.3536, 0.1124], ["Te", "2i", 0.3885, 0.8587, 0.0923], ["Te", "2i", 0.4136, 0.7432, 0.5016]], "relaxed_in": "r²SCAN+rVV10", "starting_structure": "a guess, made by putting other elements into another crystal's structure, and relaxing or resizing it with learned potentials", "slab": {"atoms": 64, "thickness_A": 12.8, "surface_cell": {"a": 10.21, "b": 13.44, "gamma": 70.9}}}, "ground_state": {"method": "r²SCAN+rVV10", "program": "dft", "energy_above_hull_meV_per_atom": 10, "magnetic_order": "ferromagnetic"}, "notes_on_the_results": {"notes": ["Another cut of this face gives 0.51 J/m², as the mean of its two sides."]}, "run_times": {"this_property": ["The learned potential PET-OMat, first guess at the structure, which DFT may not use (16 atoms): 14 s on 4 vCPUs (AMD EPYC).", "The learned potential PET-OMat, screening and relaxations of candidate slabs, 3 runs (at most 96 atoms): from 46 s (1 face) to 8.2 min (22 faces) on 16 vCPUs (AMD EPYC), summing to 10 min.", "r²SCAN+rVV10 relaxation in a fixed cell (32 atoms, 24 k-points, spin-polarised, cell with vacuum, 4 steps): 62 min on 16 vCPUs (Intel Xeon).", "r²SCAN+rVV10 relaxation in a fixed cell, 3 runs (spin-polarised, cell with vacuum): from 3.2 h (64 atoms, 12 k-points, 5 steps) to 4.4 h (96 atoms, 8 k-points, 11 steps) on 32 vCPUs (AMD EPYC), summing to 11 h.", "r²SCAN+rVV10 single point, 4 runs (spin-polarised): from 9.4 min (16 atoms, 594 k-points) to 33 min (32 atoms, 54 k-points, cell with vacuum) on 16 vCPUs (Intel Xeon), summing to 95 min.", "r²SCAN+rVV10 single point, 4 runs (spin-polarised): from 14 min (32 atoms, 330 k-points) to 1.9 h (64 atoms, 30 k-points, cell with vacuum) on 32 vCPUs, summing to 3.7 h.", "r²SCAN+rVV10 relaxation in a fixed cell, with its SCF unconverged, 3 runs (spin-polarised, cell with vacuum): from 22 min (64 atoms, 12 k-points) to 4.7 h (96 atoms, 8 k-points) on 32 vCPUs, summing to 6.4 h.", "r²SCAN+rVV10 relaxation in a fixed cell, out of memory (96 atoms, 8 k-points, spin-polarised, cell with vacuum): 7 s on 32 vCPUs (Intel Xeon).", "Together these used 729 vCPU-hours.", "These runs were for 5 cuts of its faces together."]}}